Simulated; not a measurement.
{"formula": "CdGaSbTe", "space_group": "R3m", "property": "Bader charges", "method": {"name": "r²SCAN+rVV10, with Bader's analysis of the density", "program": "our DFT code", "known_error": "In our tests on over 100 crystals, our DFT code's and VASP's mean charges of an element differed by 0.01 e in the median, and by about 0.3 e at most, in perchlorates, where our DFT code's match a calculation with all the electrons."}, "notes": ["A Bader charge is not an oxidation state: in a salt it's usually smaller, and in an alloy it also counts how the atoms share the space.", "Our own script averages the atoms' charges, and gives any maximum of the density on a bond between two like atoms of a non-metal or metalloid to those atoms.", "The values leave out spin–orbit coupling.", "The remaining notes are on the crystal's structure and ground state.", "The ground state's two gaps alone don't show whether spin–orbit coupling has inverted the bands.", "Without spin–orbit coupling, a narrow gap in r²SCAN+rVV10 of a compound of Sb, Te, Hg or Tl can be too wide as well as too narrow.", "With spin–orbit coupling a gap in r²SCAN+rVV10 is usually too narrow, unless the bands are inverted, so it needn't be nearer the real one than the gap without."], "structure": {"cell": {"a": 4.419, "c": 22.231}, "sites": [["Cd", "3a", 0, 0, 0], ["Ga", "3a", 0, 0, 0.4945], ["Sb", "3a", 0, 0, 0.1249], ["Te", "3a", 0, 0, 0.6143]], "relaxed_in": "r²SCAN+rVV10", "starting_structure": "a calculated one, made by putting other elements into a structure from the Materials Project or the Crystallography Open Database and relaxing it with the learned potential PET-OMat"}, "values": {"mean_charges_e": {"Cd": 0.5, "Ga": 0.47, "Sb": -0.38, "Te": -0.59}, "mean_basin_volumes_Å3": {"Cd": 24.6, "Ga": 20.8, "Sb": 39.1, "Te": 40.7}}, "ground_state": {"method": "r²SCAN+rVV10", "program": "our DFT code", "energy_above_hull_meV_per_atom": 42, "magnetic_order": "none"}, "run_times": {"this_property": ["Our DFT code, r²SCAN+rVV10 single point with Bader charges (4 atoms, 338 k-points): 10 s on 4 vCPUs (AMD EPYC)."]}}